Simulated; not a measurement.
{"formula": "AgBeF3", "space_group": "C2/c", "property": "refractive index and optical absorption", "method": {"name": "r²SCAN by independent particles, moved to HSE06's gap, without excitons, local fields, phonons or spin–orbit coupling", "program": "dft", "known_error": "In our tests on 54 crystals with direct gaps over 1.2 eV, it missed the refractive index measured below the gap by 3% on average, while Abbe numbers were about a quarter too high, and absorption near the edge was often only half the measured."}, "notes": ["The onsets rest on HSE06's gap, which is too narrow in such halides, and leave out excitons, which lower a real edge and so take back part of that error. In our tests on five, that gap lay from 1.5 eV under the measured edge of absorption to 0.3 above it.", "The remaining notes are on the crystal's structure and ground state.", "r²SCAN puts Cu's and Ag's filled d levels too high, so such a compound's gap is typically 1 to 2 eV too narrow, and can close."], "caution": "Some of these results are doubtful; see the notes after them.", "structure": {"cell": {"a": 10.107, "b": 10.256, "c": 4.756, "beta": 93.52}, "sites": [["Ag", "4e", 0, 0.1049, 0.25], ["Ag", "4e", 0, 0.7086, 0.25], ["Be", "8f", 0.209, 0.4192, 0.2747], ["F", "8f", 0.1402, 0.0903, 0.7184], ["F", "8f", 0.1372, 0.296, 0.1841], ["F", "8f", 0.163, 0.4627, 0.5736]], "relaxed_in": "r²SCAN", "starting_structure": "a calculated one from the Open Quantum Materials Database"}, "values": {"refractive_index_at_long_wavelengths": 1.53, "electronic_permittivity": 2.33, "refractive_index_at_589_nm": 1.54, "refractive_index_at_589_nm_by_polarisation": {"perpendicular to the bc plane": 1.52, "along b": 1.54, "along c": 1.56}, "birefringence_at_long_wavelengths": 0.034, "birefringence_at_589_nm": 0.037, "abbe_number": 65, "onset_of_direct_absorption_at_1_per_μm_eV": 4.91, "onset_above_band_gap_eV": 0.67, "onset_of_direct_absorption_at_10_per_μm_eV": 7.46, "direct_absorption_at_589_nm_per_μm": 0, "efficiency_of_an_ideal_solar_cell_0.5_μm_thick_by_direct_absorption_percent": 0.0}, "ground_state": {"method": "r²SCAN", "program": "dft", "energy_above_hull_meV_per_atom": 9, "magnetic_order": "none"}, "notes_on_the_results": {"notes": ["Every transition is moved up by 1.57 eV, which makes the least direct gap 4.32 eV, as in HSE06. The band gap in HSE06 is 4.24 eV, and without phonons nothing is absorbed between the two.", "The transition across r²SCAN's least direct gap, at Γ, is forbidden or nearly so: its Kane energy 2|p|²/m is under 0.01 eV. The first transition at that point whose mean Kane energy is 1 eV or more lies 2.93 eV higher.", "Direct absorption that is under 1 per μm, but can still matter in a thick piece, begins at the least direct gap of 4.32 eV.", "Some polarisation reaches 1 per μm at 4.83 eV, and at 5.04 eV all of them do, a spread of 0.21 eV. The first polarisation lies along b and the last at 31° from a, 90° apart.", "Spin–orbit coupling, which is left out, narrows the band gap by 0.09 eV, and may move the onsets by as much."]}, "run_times": {"this_property": ["HSE06 single point with band energies (20 atoms, 45 k-points, bands at 5 k-points): 37 s on 16 vCPUs (Intel Xeon).", "r²SCAN single point with independent-particle optics (20 atoms, 72 k-points, 36-point k-mesh for the optics, 140 bands, k·p interpolation between the k-points): 80 s on 4 vCPUs (Intel Xeon).", "r²SCAN single point with independent-particle optics (20 atoms, 72 k-points, 1 k-point for the optics, 31 empty bands): 34 s on 4 vCPUs (Intel Xeon).", "Together these used 17 vCPU-minutes."]}}